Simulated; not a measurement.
{"material": "amorphous Ti₀.₆Ga₀.₄O₁.₈ on 4H-SiC", "family": "amorphous insulators on GaN and silicon carbide", "design": {"channel": "4H-SiC", "host": "Ti", "guest": "Ga", "share": 0.4, "nitrogen": 0}, "what": "one periodic stack of amorphous Ti₀.₆Ga₀.₄O₁.₈ and 4H-SiC(0001), with two interfaces", "formula": "Ga14Ti21C120H24O75Si120", "method": "Quenched from the melt with the learned potential PET-MAD, and partly relaxed in r²SCAN with the channel's inner planes held. The barriers use this stack's line-up, HSE06 edges for the channel, and dielectric-dependent PBE0 edges for the vibrating glass. The channel is two mirrored halves, whose backs are capped with hydrogen and face each other across a gap.", "check_against_measurements": {"summary": "Barriers for holes were compared with 18 photoemission values from three groups, mostly of simple oxides on GaN. A change of insulator within one group's values was 0.63 eV off, against 1.03 eV for predicting no change, but among the metal oxides alone it was hardly better than predicting no change. Barriers for electrons failed the same check (1.6 eV off, no better than no change), and oxynitrides, the interface's own dipole and the other properties are unchecked.", "properties": {"barrier for holes": {"bar": "missed, with an error in a change of 0.63 eV, where 0.5 was allowed and predicting no change gives 1.03", "least_change_taken_as_resolved": "0.65 eV"}}, "failed": {"barrier for electrons": "an error in a change of 1.63 eV, against a bar of 0.50 and 1.60 for predicting no change"}}, "known_limit": "Against 12 measured cases on GaN and SiC, ten of this method's conduction edges were within about 0.8 eV, as often high as low. MgO's was about 3 eV too low, and that of an oxide of Al and Ti 1.5 eV too high. So a change in the barrier for electrons between insulators was no better than predicting none.", "caveats": ["By our own rule, a cell is partly crystallised if its cations' strongest Bragg peak is over half a perfect crystal's. Glassy ones have 0.15 to 0.4 of it, and some lie between.", "The hybrid's gaps of these glasses can miss those of real films by about 2 eV either way. Silica's is 9.9 eV against a measured 8.9 (Afanas'ev and Stesmans, 2000), and MgO's barriers on GaN are 2.3 eV for holes and 0.1 for electrons, against a measured 1.2 and 2.8 (Supardan and colleagues, 2019)."], "quench_ps": 14.4, "partly_crystallised": false, "strongest_bragg_peak_of_the_cations": 0.365, "barriers_ev": {"electrons": 0.141, "holes": 1.877}, "r2scan_gap_at_one_k_point_ev": 1.968, "largest_force_left_ev_angstrom": 0.048, "structure_from_learned_potential": {"lattice_angstrom": [[9.228, 5.328, 0.0], [-9.228, 5.328, 0.0], [0.0, 0.0, 44.36]], "sites_fractional": [["Si", 0.9966, 0.4985, 0.619], ["Si", 0.163, 0.8333, 0.6175], ["Si", 0.9983, 0.9997, 0.6166], ["Si", 0.1668, 0.3339, 0.6169], ["Si", 0.3346, 0.669, 0.619], ["Si", 0.3311, 0.1668, 0.6166], ["Si", 0.498, 0.4976, 0.6178], ["Si", 0.668, 0.8367, 0.6193], ["Si", 0.4998, 0.0036, 0.6184], ["Si", 0.6635, 0.3318, 0.6202], ["Si", 0.8271, 0.6636, 0.6176], ["Si", 0.834, 0.1671, 0.6188], ["C", 0.1654, 0.666, 0.605], ["C", 0.3313, 0.9997, 0.6035], ["C", 0.165, 0.1663, 0.6027], ["C", 0.3337, 0.5021, 0.6038], ["C", 0.5001, 0.8357, 0.6048], ["C", 0.4995, 0.3323, 0.6035], ["C", 0.6626, 0.6669, 0.604], ["C", 0.8328, 0.0008, 0.6032], ["C", 0.6675, 0.1692, 0.6045], ["C", 0.8301, 0.4977, 0.6044], ["C", 0.9955, 0.8308, 0.6034], ["C", 0.9999, 0.3346, 0.6042], ["Si", 0.1664, 0.6663, 0.5617], ["Si", 0.3332, 0.9999, 0.5611], ["Si", 0.1663, 0.1666, 0.5606], ["Si", 0.3337, 0.5008, 0.5612], ["Si", 0.5002, 0.8338, 0.5617], ["Si", 0.5004, 0.3332, 0.5611], ["Si", 0.6658, 0.6669, 0.5614], ["Si", 0.8329, 0.0001, 0.5611], ["Si", 0.6669, 0.1675, 0.5617], ["Si", 0.8324, 0.499, 0.5616], ["Si", 0.9989, 0.8326, 0.561], ["Si", 0.9997, 0.3335, 0.5614], ["C", 0.1667, 0.5, 0.5469], ["C", 0.3333, 0.8333, 0.5469], ["C", 0.1667, 1.0, 0.5469], ["C", 0.3333, 0.3333, 0.5469], ["C", 0.5, 0.6667, 0.5469], ["C", 0.5, 0.1667, 0.5469], ["C", 0.6667, 0.5, 0.5469], ["C", 0.8333, 0.8333, 0.5469], ["C", 0.6667, 1.0, 0.5469], ["C", 0.8333, 0.3333, 0.5469], ["C", 0.0, 0.6667, 0.5469], ["C", 0.0, 0.1667, 0.5469], ["Si", 0.1667, 0.5, 0.5042], ["Si", 0.3333, 0.8333, 0.5042], ["Si", 0.1667, 1.0, 0.5042], ["Si", 0.3333, 0.3333, 0.5042], ["Si", 0.5, 0.6667, 0.5042], ["Si", 0.5, 0.1667, 0.5042], ["Si", 0.6667, 0.5, 0.5042], ["Si", 0.8333, 0.8333, 0.5042], ["Si", 0.6667, 1.0, 0.5042], ["Si", 0.8333, 0.3333, 0.5042], ["Si", 0.0, 0.6667, 0.5042], ["Si", 0.0, 0.1667, 0.5042], ["C", 0.1667, 0.6667, 0.49], ["C", 0.3333, 0.0, 0.49], ["C", 0.1667, 0.1667, 0.49], ["C", 0.3333, 0.5, 0.49], ["C", 0.5, 0.8333, 0.49], ["C", 0.5, 0.3333, 0.49], ["C", 0.6667, 0.6667, 0.49], ["C", 0.8333, 0.0, 0.49], ["C", 0.6667, 0.1667, 0.49], ["C", 0.8333, 0.5, 0.49], ["C", 0.0, 0.8333, 0.49], ["C", 0.0, 0.3333, 0.49], ["Si", 0.1667, 0.6667, 0.4475], ["Si", 0.3333, 0.0, 0.4475], ["Si", 0.1667, 0.1667, 0.4475], ["Si", 0.3333, 0.5, 0.4475], ["Si", 0.5, 0.8333, 0.4475], ["Si", 0.5, 0.3333, 0.4475], ["Si", 0.6667, 0.6667, 0.4475], ["Si", 0.8333, 0.0, 0.4475], ["Si", 0.6667, 0.1667, 0.4475], ["Si", 0.8333, 0.5, 0.4475], ["Si", 0.0, 0.8333, 0.4475], ["Si", 0.0, 0.3333, 0.4475], ["C", 1.0, 0.5, 0.4334], ["C", 0.1667, 0.8333, 0.4334], ["C", 0.0, 0.0, 0.4334], ["C", 0.1667, 0.3333, 0.4334], ["C", 0.3333, 0.6667, 0.4334], ["C", 0.3333, 0.1667, 0.4334], ["C", 0.5, 0.5, 0.4334], ["C", 0.6667, 0.8333, 0.4334], ["C", 0.5, 1.0, 0.4334], ["C", 0.6667, 0.3333, 0.4334], ["C", 0.8333, 0.6667, 0.4334], ["C", 0.8333, 0.1667, 0.4334], ["Si", 1.0, 0.5, 0.3907], ["Si", 0.1667, 0.8333, 0.3907], ["Si", 0.0, 0.0, 0.3907], ["Si", 0.1667, 0.3333, 0.3907], ["Si", 0.3333, 0.6667, 0.3907], ["Si", 0.3333, 0.1667, 0.3907], ["Si", 0.5, 0.5, 0.3907], ["Si", 0.6667, 0.8333, 0.3907], ["Si", 0.5, 1.0, 0.3907], ["Si", 0.6667, 0.3333, 0.3907], ["Si", 0.8333, 0.6667, 0.3907], ["Si", 0.8333, 0.1667, 0.3907], ["C", 0.1667, 0.6667, 0.3765], ["C", 0.3333, 0.0, 0.3765], ["C", 0.1667, 0.1667, 0.3765], ["C", 0.3333, 0.5, 0.3765], ["C", 0.5, 0.8333, 0.3765], ["C", 0.5, 0.3333, 0.3765], ["C", 0.6667, 0.6667, 0.3765], ["C", 0.8333, 0.0, 0.3765], ["C", 0.6667, 0.1667, 0.3765], ["C", 0.8333, 0.5, 0.3765], ["C", 0.0, 0.8333, 0.3765], ["C", 0.0, 0.3333, 0.3765], ["H", 0.1667, 0.6667, 0.3524], ["H", 0.3333, 0.0, 0.3524], ["H", 0.1667, 0.1667, 0.3524], ["H", 0.3333, 0.5, 0.3524], ["H", 0.5, 0.8333, 0.3524], ["H", 0.5, 0.3333, 0.3524], ["H", 0.6667, 0.6667, 0.3524], ["H", 0.8333, 0.0, 0.3524], ["H", 0.6667, 0.1667, 0.3524], ["H", 0.8333, 0.5, 0.3524], ["H", 0.0, 0.8333, 0.3524], ["H", 0.0, 0.3333, 0.3524], ["Si", 0.0086, 0.5111, 0.9979], ["Si", 0.1677, 0.8394, 0.9998], ["Si", 0.0042, 0.0069, 0.0028], ["Si", 0.1686, 0.3373, 0.0009], ["Si", 0.3356, 0.6726, 0.9996], ["Si", 0.3365, 0.1721, 0.0014], ["Si", 0.4965, 0.5009, 0.0], ["Si", 0.6698, 0.8384, 0.9995], ["Si", 0.5061, 0.0029, 0.9996], ["Si", 0.6687, 0.3391, 0.0003], ["Si", 0.8365, 0.6731, 0.9992], ["Si", 0.8376, 0.1716, 0.0001], ["C", 0.1697, 0.6737, 0.0141], ["C", 0.3374, 0.0036, 0.0134], ["C", 0.1702, 0.1721, 0.0156], ["C", 0.3332, 0.5042, 0.0146], ["C", 0.5038, 0.8363, 0.0141], ["C", 0.5024, 0.3377, 0.0148], ["C", 0.6677, 0.6694, 0.0127], ["C", 0.8349, 0.0039, 0.0149], ["C", 0.6703, 0.1719, 0.0138], ["C", 0.8387, 0.5066, 0.0126], ["C", 0.0009, 0.8371, 0.0149], ["C", 0.0024, 0.3405, 0.0133], ["Si", 0.1669, 0.6677, 0.0565], ["Si", 0.334, 0.0002, 0.0565], ["Si", 0.1674, 0.1678, 0.0575], ["Si", 0.3332, 0.5008, 0.0568], ["Si", 0.5007, 0.8337, 0.0566], ["Si", 0.5003, 0.334, 0.057], ["Si", 0.6669, 0.6672, 0.0562], ["Si", 0.833, 0.0004, 0.0571], ["Si", 0.6672, 0.1675, 0.0565], ["Si", 0.8348, 0.5015, 0.0561], ["Si", 0.9999, 0.8333, 0.0571], ["Si", 0.0004, 0.3351, 0.0564], ["C", 0.1667, 0.5, 0.0708], ["C", 0.3333, 0.8333, 0.0708], ["C", 0.1667, 1.0, 0.0708], ["C", 0.3333, 0.3333, 0.0708], ["C", 0.5, 0.6667, 0.0708], ["C", 0.5, 0.1667, 0.0708], ["C", 0.6667, 0.5, 0.0708], ["C", 0.8333, 0.8333, 0.0708], ["C", 0.6667, 1.0, 0.0708], ["C", 0.8333, 0.3333, 0.0708], ["C", 0.0, 0.6667, 0.0708], ["C", 0.0, 0.1667, 0.0708], ["Si", 0.1667, 0.5, 0.1135], ["Si", 0.3333, 0.8333, 0.1135], ["Si", 0.1667, 1.0, 0.1135], ["Si", 0.3333, 0.3333, 0.1135], ["Si", 0.5, 0.6667, 0.1135], ["Si", 0.5, 0.1667, 0.1135], ["Si", 0.6667, 0.5, 0.1135], ["Si", 0.8333, 0.8333, 0.1135], ["Si", 0.6667, 1.0, 0.1135], ["Si", 0.8333, 0.3333, 0.1135], ["Si", 0.0, 0.6667, 0.1135], ["Si", 0.0, 0.1667, 0.1135], ["C", 0.1667, 0.6667, 0.1277], ["C", 0.3333, 0.0, 0.1277], ["C", 0.1667, 0.1667, 0.1277], ["C", 0.3333, 0.5, 0.1277], ["C", 0.5, 0.8333, 0.1277], ["C", 0.5, 0.3333, 0.1277], ["C", 0.6667, 0.6667, 0.1277], ["C", 0.8333, 0.0, 0.1277], ["C", 0.6667, 0.1667, 0.1277], ["C", 0.8333, 0.5, 0.1277], ["C", 0.0, 0.8333, 0.1277], ["C", 0.0, 0.3333, 0.1277], ["Si", 0.1667, 0.6667, 0.1703], ["Si", 0.3333, 0.0, 0.1703], ["Si", 0.1667, 0.1667, 0.1703], ["Si", 0.3333, 0.5, 0.1703], ["Si", 0.5, 0.8333, 0.1703], ["Si", 0.5, 0.3333, 0.1703], ["Si", 0.6667, 0.6667, 0.1703], ["Si", 0.8333, 0.0, 0.1703], ["Si", 0.6667, 0.1667, 0.1703], ["Si", 0.8333, 0.5, 0.1703], ["Si", 0.0, 0.8333, 0.1703], ["Si", 0.0, 0.3333, 0.1703], ["C", 1.0, 0.5, 0.1843], ["C", 0.1667, 0.8333, 0.1843], ["C", 0.0, 0.0, 0.1843], ["C", 0.1667, 0.3333, 0.1843], ["C", 0.3333, 0.6667, 0.1843], ["C", 0.3333, 0.1667, 0.1843], ["C", 0.5, 0.5, 0.1843], ["C", 0.6667, 0.8333, 0.1843], ["C", 0.5, 1.0, 0.1843], ["C", 0.6667, 0.3333, 0.1843], ["C", 0.8333, 0.6667, 0.1843], ["C", 0.8333, 0.1667, 0.1843], ["Si", 1.0, 0.5, 0.227], ["Si", 0.1667, 0.8333, 0.227], ["Si", 0.0, 0.0, 0.227], ["Si", 0.1667, 0.3333, 0.227], ["Si", 0.3333, 0.6667, 0.227], ["Si", 0.3333, 0.1667, 0.227], ["Si", 0.5, 0.5, 0.227], ["Si", 0.6667, 0.8333, 0.227], ["Si", 0.5, 1.0, 0.227], ["Si", 0.6667, 0.3333, 0.227], ["Si", 0.8333, 0.6667, 0.227], ["Si", 0.8333, 0.1667, 0.227], ["C", 0.1667, 0.6667, 0.2413], ["C", 0.3333, 0.0, 0.2413], ["C", 0.1667, 0.1667, 0.2413], ["C", 0.3333, 0.5, 0.2413], ["C", 0.5, 0.8333, 0.2413], ["C", 0.5, 0.3333, 0.2413], ["C", 0.6667, 0.6667, 0.2413], ["C", 0.8333, 0.0, 0.2413], ["C", 0.6667, 0.1667, 0.2413], ["C", 0.8333, 0.5, 0.2413], ["C", 0.0, 0.8333, 0.2413], ["C", 0.0, 0.3333, 0.2413], ["H", 0.1667, 0.6667, 0.2654], ["H", 0.3333, 0.0, 0.2654], ["H", 0.1667, 0.1667, 0.2654], ["H", 0.3333, 0.5, 0.2654], ["H", 0.5, 0.8333, 0.2654], ["H", 0.5, 0.3333, 0.2654], ["H", 0.6667, 0.6667, 0.2654], ["H", 0.8333, 0.0, 0.2654], ["H", 0.6667, 0.1667, 0.2654], ["H", 0.8333, 0.5, 0.2654], ["H", 0.0, 0.8333, 0.2654], ["H", 0.0, 0.3333, 0.2654], ["O", 0.4877, 0.3208, 0.7048], ["Ga", 0.8617, 0.1756, 0.7372], ["O", 0.1525, 0.9527, 0.8621], ["O", 0.6661, 0.3502, 0.9638], ["O", 0.0118, 0.4065, 0.8531], ["O", 0.6834, 0.8503, 0.6559], ["Ti", 0.7094, 0.4972, 0.7863], ["O", 0.725, 0.6462, 0.7593], ["O", 0.0152, 0.8867, 0.7088], ["O", 0.1508, 0.6981, 0.9092], ["Ga", 0.9895, 0.6713, 0.9344], ["O", 0.1524, 0.8434, 0.6539], ["O", 0.8987, 0.3384, 0.7181], ["Ti", 0.3442, 0.3752, 0.9337], ["O", 0.2955, 0.4924, 0.9165], ["O", 0.1624, 0.3294, 0.9639], ["O", 0.3934, 0.9174, 0.8603], ["O", 0.6635, 0.3193, 0.8745], ["O", 0.1641, 0.5119, 0.7802], ["Ti", 0.508, 0.9391, 0.7473], ["Ti", 0.1574, 0.9809, 0.6796], ["O", 0.7102, 0.0535, 0.7618], ["Ti", 0.1894, 0.9297, 0.7721], ["Ti", 0.5032, 0.14, 0.6855], ["Ga", 0.5384, 0.6149, 0.7396], ["O", 0.9857, 0.4914, 0.6559], ["O", 0.5936, 0.0905, 0.8302], ["Ga", 0.3857, 0.943, 0.8191], ["O", 0.8337, 0.7878, 0.8645], ["O", 0.1535, 0.8493, 0.963], ["O", 0.1601, 0.617, 0.7074], ["O", 0.6761, 0.1888, 0.9179], ["O", 0.9998, 0.0003, 0.6539], ["Ti", 0.1994, 0.0276, 0.9382], ["O", 0.1786, 0.1663, 0.7002], ["O", 0.5788, 0.0856, 0.7159], ["O", 0.5814, 0.326, 0.7706], ["O", 0.3375, 0.6818, 0.9636], ["Ga", 0.8567, 0.8667, 0.943], ["O", 0.5015, 0.3696, 0.9126], ["O", 0.9939, 0.3313, 0.9128], ["O", 0.187, 0.2775, 0.8132], ["O", 0.3282, 0.1735, 0.9645], ["O", 0.6561, 0.539, 0.8219], ["Ga", 0.2069, 0.368, 0.7758], ["Ga", 0.2087, 0.5883, 0.9334], ["O", 0.0017, 0.8631, 0.9172], ["Ti", 0.8816, 0.3514, 0.8822], ["O", 0.011, 0.0149, 0.9658], ["Ga", 0.9035, 0.7311, 0.7355], ["Ti", 0.6741, 0.7016, 0.8432], ["O", 0.3355, 0.9343, 0.7509], ["O", 0.0531, 0.1219, 0.8581], ["O", 0.4933, 0.4769, 0.655], ["O", 0.6495, 0.3305, 0.6579], ["Ti", 0.6661, 0.3553, 0.9231], ["O", 0.546, 0.58, 0.87], ["Ti", 0.3335, 0.6476, 0.6967], ["Ga", 0.4306, 0.287, 0.7456], ["O", 0.0309, 0.5393, 0.9605], ["Ti", 0.5992, 0.0914, 0.8738], ["O", 0.5014, 0.0225, 0.6548], ["Ga", 0.988, 0.9468, 0.8786], ["Ga", 0.0192, 0.2507, 0.8355], ["O", 0.8746, 0.1606, 0.809], ["Ti", 0.3137, 0.3284, 0.6794], ["Ti", 0.076, 0.6153, 0.7853], ["O", 0.3206, 0.0163, 0.9141], ["O", 0.3234, 0.1686, 0.6538], ["O", 0.671, 0.8537, 0.8234], ["O", 0.4001, 0.4443, 0.7597], ["O", 0.2908, 0.0513, 0.8073], ["O", 0.8829, 0.51, 0.7944], ["O", 0.8786, 0.0392, 0.7135], ["O", 0.4736, 0.7537, 0.7308], ["O", 0.8493, 0.5022, 0.9122], ["Ti", 0.2258, 0.1366, 0.8365], ["O", 0.1693, 0.1791, 0.9201], ["O", 0.5727, 0.9377, 0.9011], ["Ti", 0.6697, 0.519, 0.6814], ["O", 0.3433, 0.6742, 0.6561], ["O", 0.4868, 0.9022, 0.7892], ["O", 0.5291, 0.9995, 0.9634], ["O", 0.0056, 0.9216, 0.764], ["Ti", 0.0633, 0.07, 0.7349], ["Ti", 0.0061, 0.1967, 0.9342], ["O", 0.846, 0.1647, 0.9631], ["O", 0.8593, 0.0164, 0.9181], ["O", 0.8412, 0.1623, 0.6552], ["O", 0.6878, 0.8531, 0.9619], ["O", 0.8471, 0.6911, 0.9613], ["O", 0.1919, 0.7892, 0.8046], ["O", 0.6339, 0.632, 0.7046], ["O", 0.3302, 0.4815, 0.7037], ["O", 0.0565, 0.7198, 0.7545], ["O", 0.8442, 0.5665, 0.7084], ["Ga", 0.545, 0.4082, 0.8691], ["O", 0.4716, 0.4851, 0.9639], ["Ti", 0.6626, 0.0147, 0.9351], ["Ti", 0.9693, 0.4987, 0.6967], ["Ti", 0.6923, 0.0188, 0.8061], ["O", 0.0503, 0.2235, 0.7532], ["O", 0.3832, 0.2539, 0.8543], ["O", 0.7924, 0.161, 0.8699], ["O", 0.8, 0.6435, 0.6541], ["Ga", 0.8409, 0.0072, 0.673], ["Ga", 0.2417, 0.8708, 0.8852], ["O", 0.3202, 0.018, 0.6985], ["O", 0.2502, 0.1299, 0.754], ["O", 0.1861, 0.3363, 0.6535]]}, "structure_after_r2scan": {"lattice_angstrom": [[9.228, 5.328, 0.0], [-9.228, 5.328, 0.0], [0.0, 0.0, 44.36]], "sites_fractional": [["Si", 0.9963, 0.4951, 0.6176], ["Si", 0.1627, 0.8303, 0.6167], ["Si", 0.9983, 0.9968, 0.6164], ["Si", 0.1665, 0.3311, 0.6166], ["Si", 0.3333, 0.6666, 0.6177], ["Si", 0.3306, 0.1639, 0.6159], ["Si", 0.4977, 0.4951, 0.6178], ["Si", 0.6676, 0.8337, 0.6191], ["Si", 0.4997, 0.001, 0.6179], ["Si", 0.6638, 0.3295, 0.6197], ["Si", 0.8263, 0.6609, 0.6176], ["Si", 0.8342, 0.1639, 0.6187], ["C", 0.1647, 0.6637, 0.6042], ["C", 0.3313, 0.9973, 0.6032], ["C", 0.1647, 0.1639, 0.6026], ["C", 0.3334, 0.4997, 0.6038], ["C", 0.5, 0.8335, 0.6046], ["C", 0.4992, 0.3302, 0.6035], ["C", 0.6621, 0.6643, 0.604], ["C", 0.8327, 0.9981, 0.6032], ["C", 0.6679, 0.1668, 0.6045], ["C", 0.83, 0.496, 0.6042], ["C", 0.995, 0.8283, 0.6034], ["C", 0.9997, 0.3311, 0.6038], ["Si", 0.1662, 0.666, 0.5612], ["Si", 0.3331, 0.9996, 0.5609], ["Si", 0.166, 0.1661, 0.5605], ["Si", 0.3337, 0.5003, 0.5611], ["Si", 0.5004, 0.8336, 0.5615], ["Si", 0.5004, 0.3329, 0.561], ["Si", 0.6656, 0.6664, 0.5613], ["Si", 0.833, 0.9996, 0.5611], ["Si", 0.6672, 0.1672, 0.5616], ["Si", 0.8322, 0.4987, 0.5614], ["Si", 0.9985, 0.832, 0.5609], ["Si", 0.9997, 0.3326, 0.5612], ["C", 0.1667, 0.5, 0.5469], ["C", 0.3333, 0.8333, 0.5469], ["C", 0.1667, 1.0, 0.5469], ["C", 0.3333, 0.3333, 0.5469], ["C", 0.5, 0.6667, 0.5469], ["C", 0.5, 0.1667, 0.5469], ["C", 0.6667, 0.5, 0.5469], ["C", 0.8333, 0.8333, 0.5469], ["C", 0.6667, 1.0, 0.5469], ["C", 0.8333, 0.3333, 0.5469], ["C", 0.0, 0.6667, 0.5469], ["C", 0.0, 0.1667, 0.5469], ["Si", 0.1667, 0.5, 0.5042], ["Si", 0.3333, 0.8333, 0.5042], ["Si", 0.1667, 1.0, 0.5042], ["Si", 0.3333, 0.3333, 0.5042], ["Si", 0.5, 0.6667, 0.5042], ["Si", 0.5, 0.1667, 0.5042], ["Si", 0.6667, 0.5, 0.5042], ["Si", 0.8333, 0.8333, 0.5042], ["Si", 0.6667, 1.0, 0.5042], ["Si", 0.8333, 0.3333, 0.5042], ["Si", 0.0, 0.6667, 0.5042], ["Si", 0.0, 0.1667, 0.5042], ["C", 0.1667, 0.6667, 0.49], ["C", 0.3333, 0.0, 0.49], ["C", 0.1667, 0.1667, 0.49], ["C", 0.3333, 0.5, 0.49], ["C", 0.5, 0.8333, 0.49], ["C", 0.5, 0.3333, 0.49], ["C", 0.6667, 0.6667, 0.49], ["C", 0.8333, 0.0, 0.49], ["C", 0.6667, 0.1667, 0.49], ["C", 0.8333, 0.5, 0.49], ["C", 0.0, 0.8333, 0.49], ["C", 0.0, 0.3333, 0.49], ["Si", 0.1667, 0.6667, 0.4475], ["Si", 0.3333, 0.0, 0.4475], ["Si", 0.1667, 0.1667, 0.4475], ["Si", 0.3333, 0.5, 0.4475], ["Si", 0.5, 0.8333, 0.4475], ["Si", 0.5, 0.3333, 0.4475], ["Si", 0.6667, 0.6667, 0.4475], ["Si", 0.8333, 0.0, 0.4475], ["Si", 0.6667, 0.1667, 0.4475], ["Si", 0.8333, 0.5, 0.4475], ["Si", 0.0, 0.8333, 0.4475], ["Si", 0.0, 0.3333, 0.4475], ["C", 1.0, 0.5, 0.4334], ["C", 0.1667, 0.8333, 0.4334], ["C", 0.0, 0.0, 0.4334], ["C", 0.1667, 0.3333, 0.4334], ["C", 0.3333, 0.6667, 0.4334], ["C", 0.3333, 0.1667, 0.4334], ["C", 0.5, 0.5, 0.4334], ["C", 0.6667, 0.8333, 0.4334], ["C", 0.5, 1.0, 0.4334], ["C", 0.6667, 0.3333, 0.4334], ["C", 0.8333, 0.6667, 0.4334], ["C", 0.8333, 0.1667, 0.4334], ["Si", 1.0, 0.5, 0.3907], ["Si", 0.1667, 0.8333, 0.3907], ["Si", 0.0, 0.0, 0.3907], ["Si", 0.1667, 0.3333, 0.3907], ["Si", 0.3333, 0.6667, 0.3907], ["Si", 0.3333, 0.1667, 0.3907], ["Si", 0.5, 0.5, 0.3907], ["Si", 0.6667, 0.8333, 0.3907], ["Si", 0.5, 1.0, 0.3907], ["Si", 0.6667, 0.3333, 0.3907], ["Si", 0.8333, 0.6667, 0.3907], ["Si", 0.8333, 0.1667, 0.3907], ["C", 0.1667, 0.6667, 0.3765], ["C", 0.3333, 0.0, 0.3765], ["C", 0.1667, 0.1667, 0.3765], ["C", 0.3333, 0.5, 0.3765], ["C", 0.5, 0.8333, 0.3765], ["C", 0.5, 0.3333, 0.3765], ["C", 0.6667, 0.6667, 0.3765], ["C", 0.8333, 0.0, 0.3765], ["C", 0.6667, 0.1667, 0.3765], ["C", 0.8333, 0.5, 0.3765], ["C", 0.0, 0.8333, 0.3765], ["C", 0.0, 0.3333, 0.3765], ["H", 0.1667, 0.6667, 0.3524], ["H", 0.3333, 0.0, 0.3524], ["H", 0.1667, 0.1667, 0.3524], ["H", 0.3333, 0.5, 0.3524], ["H", 0.5, 0.8333, 0.3524], ["H", 0.5, 0.3333, 0.3524], ["H", 0.6667, 0.6667, 0.3524], ["H", 0.8333, 0.0, 0.3524], ["H", 0.6667, 0.1667, 0.3524], ["H", 0.8333, 0.5, 0.3524], ["H", 0.0, 0.8333, 0.3524], ["H", 0.0, 0.3333, 0.3524], ["Si", 0.0062, 0.5073, 0.9983], ["Si", 0.1665, 0.8367, 0.9998], ["Si", 0.0024, 0.0034, 0.0027], ["Si", 0.1672, 0.3341, 0.001], ["Si", 0.3338, 0.6695, 0.9995], ["Si", 0.3351, 0.1687, 0.0011], ["Si", 0.4951, 0.498, 0.9999], ["Si", 0.668, 0.835, 0.9999], ["Si", 0.5047, 0.0002, 0.9997], ["Si", 0.667, 0.3357, 0.0002], ["Si", 0.8347, 0.669, 0.9995], ["Si", 0.836, 0.1683, 0.0003], ["C", 0.1682, 0.6709, 0.014], ["C", 0.3365, 0.0013, 0.0134], ["C", 0.169, 0.169, 0.0154], ["C", 0.3322, 0.5019, 0.0144], ["C", 0.5019, 0.8335, 0.014], ["C", 0.501, 0.3349, 0.0145], ["C", 0.6662, 0.6662, 0.0127], ["C", 0.8338, 0.0012, 0.0149], ["C", 0.6691, 0.1695, 0.0137], ["C", 0.8367, 0.503, 0.0127], ["C", 0.9996, 0.8343, 0.0148], ["C", 0.0012, 0.3376, 0.0133], ["Si", 0.1668, 0.6673, 0.0565], ["Si", 0.334, 0.9998, 0.0564], ["Si", 0.1672, 0.1672, 0.0574], ["Si", 0.3329, 0.5003, 0.0567], ["Si", 0.5003, 0.833, 0.0566], ["Si", 0.4999, 0.3334, 0.0568], ["Si", 0.6664, 0.6665, 0.0563], ["Si", 0.8329, 1.0, 0.0571], ["Si", 0.667, 0.167, 0.0565], ["Si", 0.8344, 0.5008, 0.0562], ["Si", 0.9996, 0.8329, 0.057], ["Si", 0.0001, 0.3346, 0.0564], ["C", 0.1667, 0.5, 0.0708], ["C", 0.3333, 0.8333, 0.0708], ["C", 0.1667, 1.0, 0.0708], ["C", 0.3333, 0.3333, 0.0708], ["C", 0.5, 0.6667, 0.0708], ["C", 0.5, 0.1667, 0.0708], ["C", 0.6667, 0.5, 0.0708], ["C", 0.8333, 0.8333, 0.0708], ["C", 0.6667, 1.0, 0.0708], ["C", 0.8333, 0.3333, 0.0708], ["C", 0.0, 0.6667, 0.0708], ["C", 0.0, 0.1667, 0.0708], ["Si", 0.1667, 0.5, 0.1135], ["Si", 0.3333, 0.8333, 0.1135], ["Si", 0.1667, 1.0, 0.1135], ["Si", 0.3333, 0.3333, 0.1135], ["Si", 0.5, 0.6667, 0.1135], ["Si", 0.5, 0.1667, 0.1135], ["Si", 0.6667, 0.5, 0.1135], ["Si", 0.8333, 0.8333, 0.1135], ["Si", 0.6667, 1.0, 0.1135], ["Si", 0.8333, 0.3333, 0.1135], ["Si", 0.0, 0.6667, 0.1135], ["Si", 0.0, 0.1667, 0.1135], ["C", 0.1667, 0.6667, 0.1277], ["C", 0.3333, 0.0, 0.1277], ["C", 0.1667, 0.1667, 0.1277], ["C", 0.3333, 0.5, 0.1277], ["C", 0.5, 0.8333, 0.1277], ["C", 0.5, 0.3333, 0.1277], ["C", 0.6667, 0.6667, 0.1277], ["C", 0.8333, 0.0, 0.1277], ["C", 0.6667, 0.1667, 0.1277], ["C", 0.8333, 0.5, 0.1277], ["C", 0.0, 0.8333, 0.1277], ["C", 0.0, 0.3333, 0.1277], ["Si", 0.1667, 0.6667, 0.1703], ["Si", 0.3333, 0.0, 0.1703], ["Si", 0.1667, 0.1667, 0.1703], ["Si", 0.3333, 0.5, 0.1703], ["Si", 0.5, 0.8333, 0.1703], ["Si", 0.5, 0.3333, 0.1703], ["Si", 0.6667, 0.6667, 0.1703], ["Si", 0.8333, 0.0, 0.1703], ["Si", 0.6667, 0.1667, 0.1703], ["Si", 0.8333, 0.5, 0.1703], ["Si", 0.0, 0.8333, 0.1703], ["Si", 0.0, 0.3333, 0.1703], ["C", 1.0, 0.5, 0.1843], ["C", 0.1667, 0.8333, 0.1843], ["C", 0.0, 0.0, 0.1843], ["C", 0.1667, 0.3333, 0.1843], ["C", 0.3333, 0.6667, 0.1843], ["C", 0.3333, 0.1667, 0.1843], ["C", 0.5, 0.5, 0.1843], ["C", 0.6667, 0.8333, 0.1843], ["C", 0.5, 1.0, 0.1843], ["C", 0.6667, 0.3333, 0.1843], ["C", 0.8333, 0.6667, 0.1843], ["C", 0.8333, 0.1667, 0.1843], ["Si", 1.0, 0.5, 0.227], ["Si", 0.1667, 0.8333, 0.227], ["Si", 0.0, 0.0, 0.227], ["Si", 0.1667, 0.3333, 0.227], ["Si", 0.3333, 0.6667, 0.227], ["Si", 0.3333, 0.1667, 0.227], ["Si", 0.5, 0.5, 0.227], ["Si", 0.6667, 0.8333, 0.227], ["Si", 0.5, 1.0, 0.227], ["Si", 0.6667, 0.3333, 0.227], ["Si", 0.8333, 0.6667, 0.227], ["Si", 0.8333, 0.1667, 0.227], ["C", 0.1667, 0.6667, 0.2413], ["C", 0.3333, 0.0, 0.2413], ["C", 0.1667, 0.1667, 0.2413], ["C", 0.3333, 0.5, 0.2413], ["C", 0.5, 0.8333, 0.2413], ["C", 0.5, 0.3333, 0.2413], ["C", 0.6667, 0.6667, 0.2413], ["C", 0.8333, 0.0, 0.2413], ["C", 0.6667, 0.1667, 0.2413], ["C", 0.8333, 0.5, 0.2413], ["C", 0.0, 0.8333, 0.2413], ["C", 0.0, 0.3333, 0.2413], ["H", 0.1667, 0.6667, 0.2654], ["H", 0.3333, 0.0, 0.2654], ["H", 0.1667, 0.1667, 0.2654], ["H", 0.3333, 0.5, 0.2654], ["H", 0.5, 0.8333, 0.2654], ["H", 0.5, 0.3333, 0.2654], ["H", 0.6667, 0.6667, 0.2654], ["H", 0.8333, 0.0, 0.2654], ["H", 0.6667, 0.1667, 0.2654], ["H", 0.8333, 0.5, 0.2654], ["H", 0.0, 0.8333, 0.2654], ["H", 0.0, 0.3333, 0.2654], ["O", 0.485, 0.3075, 0.7045], ["Ga", 0.8595, 0.1544, 0.7377], ["O", 0.1197, 0.9035, 0.8598], ["O", 0.664, 0.3443, 0.9635], ["O", 0.007, 0.3818, 0.8535], ["O", 0.683, 0.8453, 0.6556], ["Ti", 0.7331, 0.4759, 0.7856], ["O", 0.7667, 0.6191, 0.7603], ["O", 0.0192, 0.8719, 0.7091], ["O", 0.1401, 0.6817, 0.9096], ["Ga", 0.9787, 0.6559, 0.9344], ["O", 0.1536, 0.838, 0.6533], ["O", 0.8923, 0.3134, 0.7177], ["Ti", 0.3388, 0.367, 0.9345], ["O", 0.2925, 0.4844, 0.9165], ["O", 0.1604, 0.3239, 0.9639], ["O", 0.3821, 0.8977, 0.8608], ["O", 0.6417, 0.2877, 0.874], ["O", 0.1869, 0.5007, 0.778], ["Ti", 0.5061, 0.9253, 0.7463], ["Ti", 0.1552, 0.9713, 0.6791], ["O", 0.7064, 0.0284, 0.7612], ["Ti", 0.1898, 0.9097, 0.7722], ["Ti", 0.5043, 0.1311, 0.6856], ["Ga", 0.4802, 0.572, 0.7325], ["O", 0.9853, 0.4815, 0.6542], ["O", 0.5891, 0.0541, 0.8308], ["Ga", 0.3811, 0.9152, 0.8193], ["O", 0.7875, 0.754, 0.8721], ["O", 0.1535, 0.8465, 0.963], ["O", 0.1428, 0.5955, 0.7064], ["O", 0.6833, 0.1822, 0.9181], ["O", 0.001, 0.9948, 0.6538], ["Ti", 0.194, 0.0178, 0.9383], ["O", 0.1769, 0.1566, 0.7004], ["O", 0.5796, 0.0733, 0.7154], ["O", 0.5836, 0.3068, 0.771], ["O", 0.3332, 0.6756, 0.9633], ["Ga", 0.8504, 0.8559, 0.9433], ["O", 0.4944, 0.3579, 0.9125], ["O", 0.9934, 0.3218, 0.9132], ["O", 0.1747, 0.245, 0.8144], ["O", 0.3261, 0.167, 0.964], ["O", 0.7121, 0.547, 0.8214], ["Ga", 0.2028, 0.3394, 0.7774], ["Ga", 0.202, 0.5763, 0.9342], ["O", 0.994, 0.8496, 0.9175], ["Ti", 0.8778, 0.3327, 0.8828], ["O", 0.0071, 0.0079, 0.9654], ["Ga", 0.9159, 0.7075, 0.7338], ["Ti", 0.6654, 0.6674, 0.8414], ["O", 0.3391, 0.9269, 0.7496], ["O", 0.0315, 0.0819, 0.8578], ["O", 0.4933, 0.4726, 0.6552], ["O", 0.6512, 0.328, 0.6577], ["Ti", 0.6603, 0.3407, 0.9231], ["O", 0.506, 0.5214, 0.8587], ["Ti", 0.3171, 0.6407, 0.6946], ["Ga", 0.4359, 0.2698, 0.7461], ["O", 0.0244, 0.5311, 0.9606], ["Ti", 0.5922, 0.0724, 0.8736], ["O", 0.5015, 0.0176, 0.6544], ["Ga", 0.9629, 0.9072, 0.8779], ["Ga", 0.005, 0.2194, 0.837], ["O", 0.8658, 0.1316, 0.8094], ["Ti", 0.3098, 0.3126, 0.6785], ["Ti", 0.0896, 0.5948, 0.7831], ["O", 0.3048, 0.0022, 0.9119], ["O", 0.3217, 0.1638, 0.6533], ["O", 0.6695, 0.8177, 0.8194], ["O", 0.3913, 0.4182, 0.7591], ["O", 0.2871, 0.0269, 0.8077], ["O", 0.9017, 0.4701, 0.7905], ["O", 0.8813, 0.0238, 0.7133], ["O", 0.4566, 0.7403, 0.7274], ["O", 0.8399, 0.4871, 0.9109], ["Ti", 0.2043, 0.096, 0.8364], ["O", 0.166, 0.1726, 0.9202], ["O", 0.5677, 0.9275, 0.902], ["Ti", 0.6671, 0.5097, 0.6808], ["O", 0.3369, 0.6696, 0.6549], ["O", 0.481, 0.8796, 0.7882], ["O", 0.5265, 0.9963, 0.9633], ["O", 0.0131, 0.9074, 0.7649], ["Ti", 0.0643, 0.052, 0.7358], ["Ti", 0.0025, 0.1848, 0.9349], ["O", 0.8434, 0.1591, 0.9634], ["O", 0.8525, 0.0071, 0.919], ["O", 0.8426, 0.1572, 0.6551], ["O", 0.6839, 0.8466, 0.9622], ["O", 0.843, 0.6825, 0.9614], ["O", 0.1924, 0.7668, 0.8042], ["O", 0.6327, 0.611, 0.7087], ["O", 0.3287, 0.478, 0.7027], ["O", 0.0724, 0.7065, 0.7532], ["O", 0.8447, 0.5473, 0.7055], ["Ga", 0.5144, 0.3635, 0.8697], ["O", 0.4702, 0.4804, 0.9637], ["Ti", 0.6606, 0.0058, 0.9361], ["Ti", 0.9559, 0.4677, 0.6945], ["Ti", 0.6866, 0.9855, 0.8049], ["O", 0.0453, 0.2015, 0.7543], ["O", 0.3543, 0.1992, 0.8576], ["O", 0.7882, 0.1447, 0.87], ["O", 0.7966, 0.6393, 0.6541], ["Ga", 0.8412, 0.0007, 0.6728], ["Ga", 0.2273, 0.8492, 0.8847], ["O", 0.3209, 0.0096, 0.6976], ["O", 0.252, 0.1149, 0.7538], ["O", 0.1861, 0.3295, 0.6533]]}, "definitions": "The barrier for holes is the channel's valence edge less the insulator's, and that for electrons is the insulator's conduction edge less the channel's. By our own rule, the glass's valence edge passes over one filled level for every 20 anions, which in oxides usually puts it 0.2 to 0.7 eV under the highest, and with nitrogen can put it further. Its conduction edge passes over up to as many empty levels that are spread over fewer than ten atoms.", "run_times": ["r²SCAN and HSE06 on the channel's crystal (8 atoms): 8 s on 16 vCPUs (Intel Xeon).", "melt, quench and vibrations of the glass with PET-MAD, 6 runs (112 atoms): 2,426 to 2,593 s each on 4 vCPUs (AMD EPYC).", "r²SCAN relaxation of the glass in the DFT code, 6 runs (112 atoms): 169 to 519 s each on 16 vCPUs (AMD EPYC).", "levels of the glass in the DFT code, once with HSE06 and twice with dielectric-dependent PBE0, 6 runs (112 atoms): 354 to 638 s each on 16 vCPUs (AMD EPYC).", "melt and quench of the insulator on the channel with PET-MAD, 10 runs (278 atoms): 991 to 1,732 s each on 16 vCPUs (AMD EPYC, Intel Xeon).", "r²SCAN relaxation of the stack in the DFT code, 10 runs (374 atoms): 245 to 573 s each on 16 vCPUs (Intel Xeon)."]}